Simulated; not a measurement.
{"formula": "Ba2MgZn4In3", "space_group": "P-4m2", "property": "electric field gradients and quadrupole couplings", "method": {"name": "r²SCAN", "program": "dft", "known_error": "In our tests on 74 crystals, 83 quadrupole couplings of various elements lay typically 10% from the measured ones, and within 25% four times in five, though small ones can be far off."}, "notes": ["The gradients are for atoms at rest. Vzz is the tensor's principal value of largest size. A coupling is the size of eQVzz/h, for the isotope's tabulated quadrupole moment Q (Stone, IAEA, INDC(NDS)-0833, 2021). A site's number counts its element's sites in the structure's order.", "Spin–orbit coupling is left out, which can move the gradients at and beside In. In our tests it moved some heavy elements' by next to nothing, and Bi's in Bi₂Se₃ by over half.", "At Ba, Mg, Zn1, Zn2 and Zn3, a coarser mesh of k-points may change the gradient by up to a quarter, or by 0.04 × 10²¹ V/m² where it is small."], "caution": "Some of these results are doubtful; see the notes after them.", "values": {"sites": {"Ba": {"Vzz_1e21_V_per_m2": 3.97, "asymmetry": 0.26, "isotope": "137Ba", "quadrupole_coupling_size_MHz": 22.6, "highest_NQR_line_MHz": 11.4}, "Mg": {"Vzz_1e21_V_per_m2": -0.07, "asymmetry": 0.0, "isotope": "25Mg", "quadrupole_coupling_size_MHz": 0.333, "highest_NQR_line_MHz": 0.1}, "Zn1": {"Vzz_1e21_V_per_m2": -2.38, "asymmetry": 0.0, "isotope": "67Zn", "quadrupole_coupling_size_MHz": 7.03, "highest_NQR_line_MHz": 2.11}, "Zn2": {"Vzz_1e21_V_per_m2": -1.84, "asymmetry": 0.0, "isotope": "67Zn", "quadrupole_coupling_size_MHz": 5.44, "highest_NQR_line_MHz": 1.63}, "Zn3": {"Vzz_1e21_V_per_m2": 1.56, "asymmetry": 0.7, "isotope": "67Zn", "quadrupole_coupling_size_MHz": 4.59, "highest_NQR_line_MHz": 1.28}, "In1": {"Vzz_1e21_V_per_m2": -1.24, "asymmetry": 0.0, "Vzz_axis": "along c", "isotope": "115In", "quadrupole_coupling_size_MHz": 23.2, "highest_NQR_line_MHz": 3.86}, "In2": {"Vzz_1e21_V_per_m2": 2.67, "asymmetry": 0.39, "Vzz_axis": "along c (towards a neighbouring Zn)", "isotope": "115In", "quadrupole_coupling_size_MHz": 49.8, "highest_NQR_line_MHz": 8.2}}}, "structure": {"cell": {"a": 4.724, "c": 11.455}, "sites": [["Ba", "2g", 0, 0.5, 0.2587], ["Mg", "1a", 0, 0, 0], ["Zn", "1c", 0.5, 0.5, 0.5], ["Zn", "1d", 0, 0, 0.5], ["Zn", "2g", 0, 0.5, 0.8667], ["In", "1b", 0.5, 0.5, 0], ["In", "2g", 0, 0.5, 0.626]], "relaxed_in": "r²SCAN", "starting_structure": "a calculated one from the Alexandria database"}, "ground_state": {"method": "r²SCAN", "program": "dft", "energy_above_hull_meV_per_atom": 68, "magnetic_order": "none"}, "notes_on_the_results": {"notes": ["At In1, a coarser mesh of k-points changes the gradient by 7%.", "By Löwdin's projections, In1's p orbital along the axis of Vzz holds 0.96 electrons, and the two across it 1.08 each on average; In2's p orbital along the axis of Vzz holds 0.95 electrons, and the two across it 0.97 each on average. These counts move charge from anions to cations, so they compare only between sites with like neighbours, and to about 0.03 electron. In our tests an imbalance of under 0.2 electron followed the gradient poorly."]}, "run_times": {"this_property": ["r²SCAN single point with electric field gradients, 2 runs (10 atoms): 23 s (726 k-points) and 25 s (1,440 k-points) on 16 vCPUs (AMD EPYC).", "r²SCAN single point (10 atoms, 384 k-points): 43 s on 4 vCPUs (AMD EPYC).", "Together these used 16 vCPU-minutes."]}}